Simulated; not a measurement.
{"formula": "NaPt3B", "space_group": "P6/mmm", "property": "electric field gradients and quadrupole couplings", "method": {"name": "r²SCAN", "program": "dft", "known_error": "These runs use's own PAW data, which differ from the ground state's."}, "notes": ["The gradients are for atoms at rest. Vzz is the tensor's principal value of largest size. A coupling is the size of eQVzz/h, for the isotope's tabulated quadrupole moment Q (Stone, IAEA, INDC(NDS)-0833, 2021). A site's number counts its element's sites in the structure's order.", "Spin–orbit coupling is left out, which can move the gradients at and beside Pt. In our tests it moved some heavy elements' by next to nothing, and Bi's in Bi₂Se₃ by over half.", "We haven't compared a gradient at Pt with measurement, so the known error doesn't cover it."], "caution": "The crystal's structure or ground state is in some doubt; see the notes after the results.", "structure": {"cell": {"a": 5.56, "c": 5.523}, "sites": [["Na", "1a", 0, 0, 0], ["Na", "1b", 0, 0, 0.5], ["Pt", "6i", 0.5, 0, 0.2577], ["B", "2c", "1/3", "2/3", 0]], "relaxed_in": "r²SCAN", "starting_structure": "a calculated one from the Materials Project"}, "values": {"sites": {"Na1": {"Vzz_1e21_V_per_m2": 1.46, "asymmetry": 0.0, "isotope": "23Na", "quadrupole_coupling_size_MHz": 3.67, "highest_NQR_line_MHz": 1.83}, "Na2": {"Vzz_1e21_V_per_m2": 1.88, "asymmetry": 0.0, "isotope": "23Na", "quadrupole_coupling_size_MHz": 4.72, "highest_NQR_line_MHz": 2.36}, "Pt": {"Vzz_1e21_V_per_m2": 12.7, "asymmetry": 0.52, "Vzz_axis": "at right angles to c"}, "B": {"Vzz_1e21_V_per_m2": -0.18, "asymmetry": 0.0, "isotope": "11B", "quadrupole_coupling_size_MHz": 0.174, "highest_NQR_line_MHz": 0.087}}}, "ground_state": {"method": "r²SCAN", "program": "dft", "energy_above_hull_meV_per_atom": 0, "magnetic_order": "none"}, "notes_on_the_results": {"notes": ["By Löwdin's projections in the DFT code, Pt's d orbitals hold 8.97 electrons, and dxy + dx²−y² − (dxz + dyz)/2 − dz² is −0.31, with z along the axis of Vzz. These counts move charge from anions to cations, so they compare only between sites with like neighbours, and to about 0.03 electron. A positive imbalance makes Vzz more positive, but uneven p orbitals, which aren't counted, often outweigh it.", "The gradient at Pt is what is left of large parts that cancel.", "At Na1, Na2 and B, a coarser mesh of k-points may change the gradient by up to a quarter, or by 0.04 × 10²¹ V/m² where it is small.", "The remaining notes are on the crystal's structure and ground state.", "Learned potentials relaxed some other structures of this formula and put them higher, and DFT didn't calculate them, so one may still be lower."]}, "run_times": {"this_property": ["r²SCAN single point with electric field gradients (10 atoms, 15×15×15 k-mesh): 50 s on 4 vCPUs (Intel Xeon).", "r²SCAN single point with electric field gradients on a coarser k-mesh as a check (10 atoms, 12×12×12 k-mesh): 45 s on 4 vCPUs (Intel Xeon).", "r²SCAN single point (10 atoms, 9×9×9 k-mesh): 25 s on 4 vCPUs (AMD EPYC).", "Together these used 8.0 vCPU-minutes."]}}